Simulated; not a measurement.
{"formula": "CaBi2O3(TeO3)", "space_group": "R3", "property": "refractive index and optical absorption", "method": {"name": "r²SCAN by independent particles, moved to HSE06's gap, without excitons, local fields, phonons or spin–orbit coupling", "program": "dft", "known_error": "In our tests on 54 crystals with direct gaps over 1.2 eV, it missed the refractive index measured below the gap by 3% on average, while Abbe numbers were about a quarter too high, and absorption near the edge was often only half the measured."}, "notes": ["Local fields, which are strong in a molecule or a molecular ion, would lower the index most along its bonds, and can halve the birefringence. If p, d or f levels of Bi and Te form a band edge, spin–orbit coupling mixes them, which can brighten a weak or forbidden transition, though not one that parity forbids.", "The onsets share the error of HSE06's gap. In our tests on 56 compounds of Tl, Pb or Bi, HSE06 without spin–orbit coupling missed the measured gap by 0.5 eV on average, and was usually too wide.", "Coordinates of k are in the reciprocal axes of the conventional cell.", "The remaining notes are on the crystal's structure and ground state.", "With spin–orbit coupling a gap in r²SCAN is usually too narrow, so it needn't be nearer the real one than the gap without."], "caution": "Some of these results are doubtful; see the notes after them.", "values": {"refractive_index_at_long_wavelengths": 2.26, "electronic_permittivity": 5.09, "refractive_index_at_589_nm": 2.35, "refractive_index_at_589_nm_by_polarisation": {"across c": 2.4, "along c": 2.26}, "birefringence_at_long_wavelengths": 0.117, "birefringence_at_589_nm": 0.14, "abbe_number": 17, "onset_of_direct_absorption_at_1_per_μm_eV": 3.93, "onset_above_band_gap_eV": 0.55, "onset_of_direct_absorption_at_10_per_μm_eV": 3.98, "direct_absorption_at_589_nm_per_μm": 0, "efficiency_of_an_ideal_solar_cell_0.5_μm_thick_by_direct_absorption_percent": 0.0}, "structure": {"cell": {"a": 6.134, "c": 14.572}, "sites": [["Ca", "3a", 0, 0, 0], ["Bi", "3a", 0, 0, 0.2179], ["Bi", "3a", 0, 0, 0.7398], ["Te", "3a", 0, 0, 0.5196], ["O", "9b", 0.0459, 0.7728, 0.6001], ["O", "9b", 0.0776, 0.3887, 0.7865]], "relaxed_in": "r²SCAN", "starting_structure": "a calculated one from the Alexandria database"}, "ground_state": {"method": "r²SCAN", "program": "dft", "energy_above_hull_meV_per_atom": 110, "magnetic_order": "none"}, "notes_on_the_results": {"notes": ["Every transition is moved up by 0.68 eV, which makes the least direct gap 3.93 eV, as in HSE06. The band gap in HSE06 is 3.38 eV, and without phonons nothing is absorbed between the two.", "The transition across r²SCAN's least direct gap, at a point near k = (0.54, −0.43, 1), is weak: its Kane energy 2|p|²/m is 0.71 eV, as a mean over polarisations (1.0 across c and 0.06 along c). The first transition at that point whose mean Kane energy is 1 eV or more lies 0.89 eV higher. But absorption is strong just above that gap, so the transition across the least direct gap doesn't describe the edge.", "Up to 11 eV, the mean ε₂, smoothed by 0.1 eV, has peaks of 4.4 at 4.6 eV and 7.6 at 5.6 eV.", "Spin–orbit coupling, which is left out, narrows the least direct gap by 0.70 eV, and may move the onsets by as much. A solar cell's efficiency could be far from this one.", "The remaining notes are on the crystal's structure and ground state.", "Without spin–orbit coupling, a wide gap in r²SCAN of an oxide of Bi is typically within about 10% of the measured edge of absorption."]}, "run_times": {"this_property": ["HSE06 single point with band energies (10 atoms, 4×4×4 k-mesh, bands at 4 k-points): 26 s on 16 vCPUs (AMD EPYC).", "r²SCAN single point with independent-particle optics (10 atoms, 5×5×5 k-mesh, 85 bands, k·p interpolation between the k-points): 49 s on 4 vCPUs (AMD EPYC).", "r²SCAN single point with independent-particle optics (10 atoms, 5×5×5 k-mesh, 1 k-point for the optics, 23 empty bands): 18 s on 4 vCPUs (AMD EPYC).", "Together these used 11 vCPU-minutes."]}}